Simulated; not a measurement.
{"formula": "Cu2P3O10", "space_group": "P2_1/m", "property": "band gap", "method": {"name": "HSE06, without phonons or spin–orbit coupling", "program": "dft", "known_error": "In our tests on nine magnetic oxides of copper, HSE06's gap was always wider than the measured one, by 1.4 eV on average."}, "notes": ["HSE06 can hold up moments and open a false gap in a compound of more than divalent copper that is really a metal.", "Coordinates of k are in the reciprocal axes of the conventional cell.", "The remaining notes are on the crystal's structure and ground state.", "Without a U, r²SCAN can turn an insulating oxide or halide with moments into a metal.", "r²SCAN can give a metal moments that are too large, or that the real one lacks, and can choose the wrong order."], "caution": "The crystal's structure or ground state is in some doubt; see the notes after the results.", "structure": {"cell": {"a": 4.654, "b": 8.191, "c": 8.964, "beta": 100.68}, "sites": [["Cu", "4f", 0.0612, 0.0667, 0.3284], ["P", "2e", 0.3199, 0.25, 0.8162], ["P", "2e", 0.4825, 0.25, 0.1487], ["P", "2e", 0.598, 0.25, 0.5424], ["O", "2e", 0.2845, 0.25, 0.4461], ["O", "2e", 0.5292, 0.25, 0.9762], ["O", "2e", 0.5661, 0.25, 0.7142], ["O", "2e", 0.8039, 0.25, 0.2373], ["O", "4f", 0.1519, 0.0945, 0.7972], ["O", "4f", 0.2383, 0.5945, 0.4833], ["O", "4f", 0.3293, 0.094, 0.1769]], "relaxed_in": "r²SCAN", "starting_structure": "a calculated one from the Materials Project"}, "values": {"band_gap_eV": 0.19, "gap_type": "direct", "valence_top_at": "zone-boundary point k = (0, 0, 0.5)", "conduction_bottom_at": "zone-boundary point k = (0, 0, 0.5)", "least_direct_gap_eV": 0.19}, "ground_state": {"method": "r²SCAN", "program": "dft", "energy_above_hull_meV_per_atom": 52, "band_gap_eV": 0.0, "magnetic_order": "ferromagnetic", "kind_of_order_is_decided_in_this_method": false}, "notes_on_the_results": {"notes": ["Both edges belong to the minority spin.", "The remaining notes are on the crystal's structure and ground state.", "The magnetic order is undecided, since the lowest states are too close to rank with confidence."]}, "run_times": {"this_property": ["HSE06 single point with band energies, 2 runs (30 atoms, 54 k-points, spin-polarised): 1.8 min (bands at 9 k-points) and 2.2 min (bands at 5 k-points) on 16 vCPUs (AMD EPYC).", "HSE06 single point with band energies (30 atoms, 54 k-points, bands at 9 k-points, spin-polarised): 86 s on 32 vCPUs (AMD EPYC).", "PBEsol+U single point, 2 runs (30 atoms, 8 k-points, spin-polarised): 12 to 14 s each on 4 vCPUs (AMD EPYC).", "PBEsol+U search for the lowest filling of the orbitals (30 atoms, 8 k-points, spin-polarised, light settings): 17 s on 4 vCPUs (AMD EPYC).", "Together these used 1.9 vCPU-hours."]}}